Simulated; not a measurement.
{"formula": "SrAu5", "space_group": "F-43m", "property": "relaxed structure and formation energy", "method": {"name": "r²SCAN", "program": "dft", "known_error": "On alloys and other crystals with few anions or none in our tests, it missed measured formation enthalpies by 0.05 eV per atom and volumes by 1.5% on average. Its competing phases and elements may have used any of our builds. Put on one zero, their energies agreed within 0.13 meV per atom in nine of ten, but about one magnetic run in fifty ended in another state."}, "notes": ["A learned potential took the relaxation's first steps, and DFT finished it. No distortion of lower symmetry was looked for, except any that an order of spins or orbitals brings, so the crystal may be unstable against one.", "The values with spin–orbit coupling rest on a further run, with no atom moved. All the others leave it out.", "The hull is built from a list of measured and predicted phases of these elements, in the same method. Most of those were relaxed by a learned potential and then loosely by DFT, which in a few left the potential's cell as it was.", "In our tests the cohesive energies of 22 transition metals missed by 0.4 eV per atom on average, and a compound carries its elements' errors in proportion.", "The states at the Fermi level are averaged over about 0.1 eV.", "A label such as Au1 counts that element's sites, in the structure's order.", "The formation energy is relative to fcc Sr (ferromagnetic in r²SCAN, unlike the real metal; the moments lower that metal by about 8 meV per Sr atom) and fcc Au."], "structure": {"cell": {"a": 7.895}, "sites": [["Sr", "4a", 0, 0, 0], ["Au", "4c", 0.25, 0.25, 0.25], ["Au", "16e", 0.6245, 0.6245, 0.6245]], "relaxed_in": "r²SCAN", "before_relaxation": {"source": "a guess, made by putting other elements into another crystal's structure, and relaxing or resizing it with learned potentials", "space_group": "F-43m", "cell": {"a": 7.915}, "sites": [["Sr", "4a", 0, 0, 0], ["Au", "4c", 0.25, 0.25, 0.25], ["Au", "16e", 0.6246, 0.6246, 0.6246]]}}, "values": {"formation_energy_eV_per_atom": -0.454, "energy_above_hull_meV_per_atom": 29, "cohesive_energy_eV_per_atom": 3.61, "band_gap_eV": 0.0, "states_at_fermi_level_per_eV_per_atom": 0.25, "unenhanced_sommerfeld_coefficient_mJ_per_K2_per_mol_of_atoms": 0.59, "density_g_per_cm3": 14.48, "volume_Å3_per_atom": 20.5, "magnetic_order": "none", "formation_energy_with_spin_orbit_eV_per_atom": -0.447, "band_gap_with_spin_orbit_eV": 0.0, "states_at_fermi_level_with_spin_orbit_per_eV_per_atom": 0.28, "dimensions_of_bonding": 3, "is_polar": false, "nearest_neighbours_Å": {"Au–Au": 2.78, "Sr–Au": 3.27}, "neighbours": {"Sr": "16 Au (12 at 3.27 and 4 at 3.42 Å)", "Au1": "12 Au at 3.27 Å and 4 Sr at 3.42 Å", "Au2": "9 Au (3 at 2.78, 3 at 2.80 and 3 at 3.27 Å) and 3 Sr at 3.27 Å [icosahedron]"}, "lowest_mixture_of_other_formulas": [{"formula": "Sr3Au11", "space_group": "Immm", "share_of_atoms": 0.563, "formation_energy_eV_per_atom": -0.559, "structure_is_from": "Alexandria"}, {"formula": "Sr2Au17", "space_group": "R-3m", "share_of_atoms": 0.437, "formation_energy_eV_per_atom": -0.305, "structure_is_from": "Alexandria"}], "energy_above_that_mixture_meV_per_atom": -6}, "measured": ["Measured on SrAu5 (P6/mmm): volume 21.10 Å³/atom (diffraction)."], "notes_on_the_results": {"notes": ["The crystal lies 29 meV per atom above another structure of this formula, a measured one (COD 1510572) in space group P6/mmm. That structure has a formation energy of −0.482 eV per atom and 21.4 Å³ per atom, and is listed with 6 atoms in its primitive cell. On its own mesh of k-points, that structure's gap is zero in r²SCAN.", "The relaxed crystal is itself among the listed phases, one built by analogy with a form of CaAu₅.", "No lower state came from starting with parallel spins."]}, "run_times": {"relaxation_and_ground_state": ["The learned potential PET-MAD, first guess at the structure, which DFT may not use (6 atoms): 11 s on 4 vCPUs (Intel Xeon).", "r²SCAN single point, 5 runs (6 atoms): from 10 s (7×7×7 k-mesh, light settings) to 15 s (7×7×7 k-mesh, spin-polarised, light settings) on 4 vCPUs (Intel Xeon), summing to 62 s.", "r²SCAN relaxation (6 atoms, 7×7×7 k-mesh, 4 steps): 14 s on 4 vCPUs (Intel Xeon).", "r²SCAN single point with band energies (6 atoms, 7×7×7 k-mesh, bands at 72 k-points): 24 s on 4 vCPUs (Intel Xeon).", "r²SCAN single point with density of states (6 atoms, 6×6×6 k-mesh, 12×12×12 k-mesh for the density of states): 16 s on 4 vCPUs (Intel Xeon).", "r²SCAN+SOC single point with density of states (6 atoms, 6×6×6 k-mesh, 12×12×12 k-mesh for the density of states): 15 s on 16 vCPUs (Intel Xeon).", "Together these used 12 vCPU-minutes."]}}